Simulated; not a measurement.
{"formula": "Ca2ZnSn2", "space_group": "C2/m", "property": "orbital make-up of the electronic states", "method": {"name": "r²SCAN, with Löwdin's projections of the states", "program": "our DFT code", "known_error": "In our tests on 61 crystals, our DFT code and VASP agreed within 0.05 eV on a centre and 1 point on a share nine times in ten, but another choice of orbitals often changes a share by 10 to 60% of itself, and typically moves a centre by 0.1 eV, or by 0.3 for an early metal's d and 0.7 for a metal's p."}, "notes": ["Our DFT code projects the states on free atoms' orbitals, made orthogonal by Löwdin's method, and our own script averages over energy, so counts and shares are approximate.", "A shell's centre is the mean energy of the middle 80% of its filled states, over all its element's atoms, and its marks are the means around their 10% and 90% points. Its count includes its share of the bonds, so a formally empty shell has one too.", "In our tests against measurement (in arXiv:1505.05245 and arXiv:2007.11150), r²SCAN put the d states of Zn and Cd 1.6 to 3.2 eV too high.", "Energies are from the Fermi level, and states are counted down to −17 eV. A shell may have gaps between its marks, so its centre is a mean and needn't be a level. Weight in a distant band can pull a mark far out, and the centre too.", "Densities of states are of both spins, and are converged to about 5%, except beside narrow peaks and in dips. Those at the Fermi level are averaged over about 0.1 eV, so beside a steep edge they take in its tail.", "The rest of the states lies in shells that aren't named, such as most elements' outer s, or in no orbital, as between the atoms. Most metals' empty p shells aren't projected on, so their neighbours' counts and shares take in part of that weight.", "The empty d shell of Ca is projected on for the shares, and not for the counts.", "The d shell of Ca is wide enough to take in part of the neighbours' states, so its weight at the Fermi level can be too high.", "These states are calculated without spin–orbit coupling, which would split Sn 5p."], "values": {"filled_shells": {"Zn 3d": {"electrons_per_atom": 10.0, "centre_eV": -7.93, "lower_mark_eV": -8.2, "upper_mark_eV": -7.7}, "Sn 5s": {"electrons_per_atom": 1.7, "centre_eV": -7.74, "lower_mark_eV": -9.6, "upper_mark_eV": -3.8}, "Sn 5p": {"electrons_per_atom": 3.9, "centre_eV": -2.55, "lower_mark_eV": -5.6, "upper_mark_eV": -1.0}}, "states_at_the_fermi_level_per_eV_per_atom": 0.21, "mean_states_per_eV_per_atom_in_ranges_from_the_fermi_level": {"−1.5 to 0 eV": 0.32, "−0.3 to 0 eV": 0.13, "0 to 0.3 eV": 0.44, "0 to 1.5 eV": 0.54}, "shares_at_the_fermi_level_percent": {"Ca 3d": 40, "Sn 5p": 32, "Sn 5s": 4, "the rest": 24}, "states_at_the_fermi_level_per_eV_per_atom_of_its_element": {"Ca 3d": 0.21, "Zn 3d": 0.005, "Sn 5s": 0.02, "Sn 5p": 0.16}}, "structure": {"cell": {"a": 11.258, "b": 4.773, "c": 11.161, "beta": 118.15}, "sites": [["Ca", "4i", 0.0122, 0, 0.3331], ["Ca", "4i", 0.18, 0, 0.1031], ["Zn", "4i", 0.2827, 0, 0.6502], ["Sn", "4i", 0.3535, 0, 0.4366], ["Sn", "4i", 0.4771, 0, 0.1199]], "relaxed_in": "r²SCAN", "starting_structure": "a calculated one from the Alexandria database"}, "ground_state": {"method": "r²SCAN", "program": "our DFT code", "energy_above_hull_meV_per_atom": 34, "magnetic_order": "none"}, "notes_on_the_results": {"notes": ["Within 1.5 eV of the Fermi level the density of states, per eV and atom and averaged over about 0.1 eV, is highest (0.75) at +0.55 eV. Within 1.5 eV of the Fermi level it is lowest (0.12) at −0.15 eV."]}, "run_times": {"this_property": ["Our DFT code, r²SCAN single point with density of states, 2 runs (10 atoms, 8×8×8 k-mesh, 15×15×15 k-mesh for the density of states): 2.1 min each on 16 vCPUs (Intel Xeon).", "Of these, the runs added for the analysis of the shells (methods run: r²SCAN) used 34 vCPU-minutes.", "Of these, the runs added for the analysis of the Fermi level (methods run: r²SCAN) used 33 vCPU-minutes.", "A calculation may also rest on runs that weren't added for it."]}}